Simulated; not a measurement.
{"formula": "Fe3Ni3Pt2", "space_group": "Pmmm", "property": "orbital make-up of the electronic states", "method": {"name": "r²SCAN, with Löwdin's projections of the states", "program": "our DFT code", "known_error": "In our tests on 61 crystals, our DFT code and VASP agreed within 0.05 eV on a centre and 1 point on a share nine times in ten, but another choice of orbitals often changes a share by 10 to 60% of itself, and typically moves a centre by 0.1 eV, or by 0.3 for an early metal's d and 0.7 for a metal's p."}, "notes": ["Our DFT code projects the states on free atoms' orbitals, made orthogonal by Löwdin's method, and our own script averages over energy, so counts and shares are approximate.", "A shell's centre is the mean energy of the middle 80% of its filled states, over all its element's atoms, and its marks are the means around their 10% and 90% points. Its count includes its share of the bonds, so a formally empty shell has one too.", "Energies are from the Fermi level, and states are counted down to −12 eV. A shell may have gaps between its marks, so its centre is a mean and needn't be a level. Weight in a distant band can pull a mark far out, and the centre too.", "Densities of states are of both spins, and are converged to about 5%, except beside narrow peaks and in dips. Those at the Fermi level are averaged over about 0.1 eV, so beside a steep edge they take in its tail.", "The rest of the states lies in shells that aren't named, such as most elements' outer s, or in no orbital, as between the atoms. Most metals' empty p shells aren't projected on, so their neighbours' counts and shares take in part of that weight.", "These states are calculated without spin–orbit coupling, which would split Pt 5d.", "The remaining notes are on the crystal's structure and ground state.", "r²SCAN puts the magnetic metals Cr, Fe and Co too low in energy beside many of their compounds, so one that has been made can seem unstable, most of all where that element is among its competing phases.", "r²SCAN can give a metal moments that are too large, or that the real one lacks, and can choose the wrong order."], "structure": {"cell": {"a": 3.665, "b": 3.678, "c": 7.381}, "sites": [["Fe", "1a", 0, 0, 0], ["Fe", "1c", 0, 0, 0.5], ["Fe", "1f", 0.5, 0.5, 0], ["Ni", "1h", 0.5, 0.5, 0.5], ["Ni", "2s", 0.5, 0, 0.2553], ["Pt", "2r", 0, 0.5, 0.2527]], "relaxed_in": "r²SCAN", "starting_structure": "a calculated one from the Alexandria database"}, "values": {"filled_shells": {"Fe 3d": {"electrons_per_atom": 6.6, "centre_eV": -3.35, "lower_mark_eV": -5.5, "upper_mark_eV": -1.0}, "Ni 3d": {"electrons_per_atom": 8.8, "centre_eV": -2.19, "lower_mark_eV": -4.4, "upper_mark_eV": -0.9}, "Pt 5d": {"electrons_per_atom": 9.1, "centre_eV": -4.05, "lower_mark_eV": -5.9, "upper_mark_eV": -1.4}}, "states_at_the_fermi_level_per_eV_per_atom": 0.54, "mean_states_per_eV_per_atom_in_ranges_from_the_fermi_level": {"−1.5 to 0 eV": 1.17, "−0.3 to 0 eV": 0.52, "0 to 0.3 eV": 0.57, "0 to 1.5 eV": 0.82}, "shares_at_the_fermi_level_percent": {"Ni 3d": 43, "Fe 3d": 28, "Pt 5d": 9, "the rest": 20}, "states_at_the_fermi_level_per_eV_per_atom_of_its_element": {"Fe 3d": 0.41, "Ni 3d": 0.61, "Pt 5d": 0.19}}, "ground_state": {"method": "r²SCAN", "program": "our DFT code", "energy_above_hull_meV_per_atom": 2, "magnetic_order": "ferromagnetic"}, "notes_on_the_results": {"notes": ["Within 1.5 eV of the Fermi level the density of states, per eV and atom and averaged over about 0.1 eV, is highest (2.24) at the lower end of that range. Within 1.5 eV of the Fermi level it is lowest (0.49) at −0.20 eV."]}, "run_times": {"this_property": ["Our DFT code, r²SCAN single point with density of states (8 atoms, 500 k-points, 2,916-point k-mesh for the density of states, spin-polarised): 69 s on 16 vCPUs (AMD EPYC)."]}}